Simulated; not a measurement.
{"formula": "Co7NiSi16", "space_group": "Fm-3m", "property": "pair of antisites", "of": {"defect": "Co and Ni on each other's sites", "charge": 0}, "method": {"name": "r²SCAN supercell, relaxed in a fixed cell", "program": "dft", "known_error": "It wasn't checked against measurement; in seven tests a larger cell changed it by up to 0.34 eV, and may change it by more where the two atoms aren't neighbours or leave their sites."}, "notes": ["Two nearby atoms of unlike elements, from among Co, Ni and Si, were exchanged in a supercell of 96 atoms that repeats every 10.6 Å, and all atoms were relaxed in the fixed cell.", "An element's sites are numbered in the order in which the structure lists them."], "values": {"energy_to_exchange_two_nearby_atoms_eV": 0.0}, "structure": {"cell": {"a": 10.639}, "sites": [["Co", "4a", 0, 0, 0], ["Co", "24d", 0, 0.25, 0.25], ["Ni", "4b", 0.5, 0.5, 0.5], ["Si", "32f", 0.1248, 0.1248, 0.1248], ["Si", "32f", 0.3737, 0.3737, 0.3737]], "relaxed_in": "r²SCAN", "starting_structure": "an ordered model of a disordered alloy, made by putting other elements into a structure from the Materials Project or the Crystallography Open Database and relaxing it with the learned potential PET-OMat"}, "ground_state": {"method": "r²SCAN", "program": "dft", "energy_above_hull_meV_per_atom": 0, "magnetic_order": "none"}, "notes_on_the_results": {"notes": ["The cheapest pair is Co1–Ni (5.32 Å), whose exchange takes 0.00 eV.", "The mean distance to the atoms that were nearest to each site goes from 2.30 to 2.32 Å with Ni on Co1's site (8 Si) and from 2.33 to 2.30 Å with Co on Ni's site (8 Si).", "A learned potential (PET-OMat) gave DFT its first guesses, and found no other low minimum by pushing the atoms around this pair, leaving aside any in which it goes back. Also relaxed: Co2–Ni (3.76 Å), 0.02 eV higher. Further pairs were relaxed only with that potential, which puts Ni–Si2 (2.33 Å), Co1–Si1 (2.30 Å), Co2–Si2 (2.30 Å) and 3 more higher, though it can misrank them."]}, "run_times": {"this_property": ["The learned potential PET-OMat, relaxations of a supercell with an antisite pair (96 atoms, 8 defect positions): 40 s on 16 vCPUs (AMD EPYC).", "r²SCAN relaxation in a fixed cell, 3 runs (96 atoms, 3×3×3 k-mesh): from 33 s (4 steps) to 68 s (3 steps) on 16 vCPUs (AMD EPYC), summing to 2.5 min.", "r²SCAN single point, 7 runs: from 9 s (24 atoms, 8×8×8 k-mesh) to 4.2 min (96 atoms, 128 k-points) on 16 vCPUs (AMD EPYC), summing to 13 min.", "r²SCAN single point (24 atoms, 108 k-points): 13 s on 4 vCPUs (AMD EPYC).", "Together these used 4.3 vCPU-hours.", "Its runs, timed or not, include those on the perfect crystal."]}}